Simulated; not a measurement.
{"formula": "K4Y3SbSe8", "space_group": "R-3m", "property": "lattice thermal conductivity", "of": {"temperature_K": 300}, "method": {"name": "the phonons' Boltzmann equation with three-phonon, four-phonon and isotope scattering, and wave-like tunnelling between branches, on forces from r²SCAN+rVV10", "program": "The DFT code, phono3py 4.13 and FourPhonon 1.3, with our own scripts for the force constants", "known_error": "In our test of r²SCAN near 300 K on 44 crystals that are bonded in three dimensions, it lay typically 13% above single crystals' measured values and 50% above polycrystals', and one in ten was off by a factor of 2."}, "notes": ["The crystal is taken as perfectly ordered, and any mixing of its elements on one kind of site, as in a solid solution, would usually lower the conductivity, and greatly if their masses differ widely.", "The conductivity is a mean over directions, for the perfect lattice as it is at 0 K, whether or not that survives to this temperature.", "The force constants were fitted to the forces in 84 randomly displaced supercells, with Born charges found by perturbation theory with r²SCAN.", "The strongest bonds set the cubic forces' share, which says little of a loosely held atom.", "The carriers' medians are weighted by the heat that each mode carries, and that of the free path needn't be the product of the other two. These medians follow whichever modes still carry the heat, so more scattering can raise them.", "Branches are counted from the lowest at each wavevector.", "The phonons' mesh has 441 wavevectors, and a listed mode's share of the heat is that of all its equivalent wavevectors together. The modes nearest Γ also stand for the longer waves that the mesh misses, so their shares, and those of the lowest frequencies, depend on the mesh.", "Tunnelling between branches is in the conductivity, and is left out of the shares of the heat and of the medians.", "This cell is nearly made up of copies of a smaller one, whose branches it folds together, so tunnelling's share isn't settled. In our test, on structures that a learned potential relaxed and with its forces, practically pure MgO, Si and AlN in cells of 16 to 64 atoms got 11 to 25% less conductivity than in their own cells, and up to 22% of it counted as tunnelling, against under 1%.", "An element's sites are numbered in the order in which the structure lists them.", "Wavevectors q are in the reciprocal axes of the conventional cell.", "The values leave out spin–orbit coupling.", "The remaining notes are on the crystal's structure and ground state.", "The gap in r²SCAN+rVV10 is typically 20 to 30% too narrow, by our tests."], "values": {"conductivity_W_per_m_K": 2.6, "conductivity_by_axis_W_per_m_K": {"a": 3.0, "b": 3.0, "c": 1.9}, "isotopically_pure_conductivity_W_per_m_K": 2.6, "conductivity_in_100_nm_grains_W_per_m_K": 2.1, "conductivity_by_axis_within_one_100_nm_grain_W_per_m_K": {"a": 2.4, "b": 2.4, "c": 1.5}, "frequency_below_which_heat_is_carried_in_100_nm_grains_cm-1": {"50%": 62, "90%": 138}, "percent_of_heat_by_the_lowest_three_branches_in_100_nm_grains": 49, "lattice_thermal_diffusivity_mm2_per_s": 1.9, "isochoric_heat_capacity_MJ_per_m3_K": 1.4, "heat_carriers": {"median_free_path_nm": 14, "median_speed_km_per_s": 1.8, "median_lifetime_ps": 7.6, "percent_of_heat_capacity_that_carries_half_the_heat": 2.8}, "frequency_below_which_heat_is_carried_cm-1": {"50%": 55, "90%": 133}, "percent_of_heat_by_frequency_cm-1": {"0 to 20": 12, "20 to 40": 23, "40 to 60": 23, "60 to 80": 12, "80 to 100": 6, "100 to 120": 8, "120 to 140": 8, "140 to 160": 3, "over 160": 5}, "percent_of_heat_by_branch": {"1": 20, "2": 17, "3": 21, "4": 4, "5": 3, "6": 3, "7 to 48": 33}, "modes_that_carry_the_most_heat": [{"branch": 1, "at": "q = (0, 1/7, 1/3)", "equivalent_wavevectors": 6, "frequency_cm-1": 17, "speed_km_per_s": 2.1, "lifetime_ps": 100, "percent_of_heat": 3.8}, {"branch": 3, "at": "q = (1/7, 0, 0)", "equivalent_wavevectors": 6, "frequency_cm-1": 30, "speed_km_per_s": 4.5, "lifetime_ps": 16, "percent_of_heat": 3.6}, {"branch": 2, "at": "q = (1/7, 0, 0)", "equivalent_wavevectors": 6, "frequency_cm-1": 18, "speed_km_per_s": 2.8, "lifetime_ps": 28, "percent_of_heat": 2.4}, {"branch": 2, "at": "q = (0, 1/7, 1/3)", "equivalent_wavevectors": 6, "frequency_cm-1": 18, "speed_km_per_s": 2.1, "lifetime_ps": 62, "percent_of_heat": 2.4}, {"branch": 3, "at": "q = (1/7, 0, 1/3)", "equivalent_wavevectors": 6, "frequency_cm-1": 32, "speed_km_per_s": 3.8, "lifetime_ps": 16, "percent_of_heat": 2.0}, {"branch": 3, "at": "q = (0, 0, 1/3)", "equivalent_wavevectors": 2, "frequency_cm-1": 19, "speed_km_per_s": 3.8, "lifetime_ps": 50, "percent_of_heat": 1.9}, {"branch": 3, "at": "q = (1/7, 1/7, 0)", "equivalent_wavevectors": 6, "frequency_cm-1": 49, "speed_km_per_s": 4.0, "lifetime_ps": 13, "percent_of_heat": 1.6}, {"branch": 3, "at": "q = (1/7, 1/7, 1/3)", "equivalent_wavevectors": 12, "frequency_cm-1": 52, "speed_km_per_s": 3.7, "lifetime_ps": 7.5, "percent_of_heat": 1.5}], "heat_capacity_weighted_anharmonic_linewidth_percent_of_frequency": 1.6, "cubic_forces_at_classical_thermal_displacements_percent_of_harmonic": 19, "four_phonon_percent_of_heat_carrying_phonons_scattering": 11, "tunnelling_percent_of_conductivity": null}, "structure": {"cell": {"a": 8.372, "c": 22.639}, "sites": [["K", "3a", 0, 0, 0], ["K", "9e", 0.5, 0, 0], ["Y", "9d", 0.5, 0, 0.5], ["Sb", "3b", 0, 0, 0.5], ["Se", "6c", 0, 0, 0.2361], ["Se", "18h", 0.1662, 0.8338, 0.0974]], "relaxed_in": "r²SCAN+rVV10", "starting_structure": "a calculated one from the Alexandria database"}, "ground_state": {"method": "r²SCAN+rVV10", "program": "dft", "energy_above_hull_meV_per_atom": 5, "magnetic_order": "none"}, "notes_on_the_results": {"notes": ["The conductivity would be 13% higher without four-phonon scattering, and 1% lower in the relaxation-time approximation.", "Our own correction for the longest sound waves, which phono3py's mesh samples poorly, gives 8% of the conductivity.", "The grains' walls are taken to scatter every phonon. The conductivity in grains includes 0.36 W/(m K) of tunnelling, which was calculated again with the walls' scattering added to the modes' widths. The values by axis within one grain include tunnelling.", "Tunnelling isn't calculated again for the mean values without four-phonon scattering and with one isotope of each element, but is held at 0.36 W/(m K).", "By the fitted force constants, the lowest optical mode at Γ is 63 cm⁻¹, with 41% of its kinetic energy on Se (27% on Se2 and 14% on Se1), 38% on Sb and 11% on Y; and the lowest mode of the waves that double the cell, at q = (0, 0, 3/2), is 40 cm⁻¹, moving the atoms mostly perpendicular to c, with 48% of its kinetic energy on Se (36% on Se2 and 12% on Se1), 30% on Y and 22% on Sb. Under 40 cm⁻¹ the fit can be off by tens of cm⁻¹, and can hide a weak instability. A mode can be low because its atoms are heavy, so these shares needn't show which atom is held most loosely.", "A separate calculation of its harmonic spectrum, by frozen waves, found no imaginary mode at its own wavevectors."]}, "run_times": {"this_property": ["Drawing of randomly displaced supercells: 1 s on 4 vCPUs (AMD EPYC).", "r²SCAN+rVV10 single point, 88 runs: from 8 s (48 atoms, 4 k-points) to 85 s (80 atoms, 4 k-points) on 16 vCPUs, summing to 44 min.", "r²SCAN DFPT permittivity and Born charges with their ground state (16 atoms, 50 k-points, further k-points of its own for the field's response): 67 s on 16 vCPUs (Intel Xeon).", "phono3py and FourPhonon, phonon Boltzmann transport with three-phonon scattering and randomly sampled four-phonon processes, after a fit of force constants to given forces (16 atoms, 441 three-phonon q-points): 2.5 min on 16 vCPUs (Intel Xeon).", "Together these used 13 vCPU-hours."]}}